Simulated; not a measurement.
{"reaction": "[HfCl₄(H₂O)₂] + Cl⁻ ⇌ [HfCl₅(H₂O)]⁻ + H₂O", "what": "Binding of Cl⁻, to give Hf(IV) with 5 × chloride, at a net charge of −1", "ligand": {"name": "chloride", "as_a_neutral_molecule": "HCl", "SMILES_without_its_movable_protons,_and_with_its_donors_numbered": "[Cl-:1]"}, "about": "An equilibrium in water at 25 °C and infinite dilution, of the sort that decides what wet etches, cleans and polishes dissolve and keep in solution. A complex here has one central atom, and is given in its lowest form found, with whatever number of bound waters that has. Ions and ligands are crossed to fill series, so many of these species would really precipitate, polymerise or react further, or form too slowly to be seen, and none of that is considered.", "series": ["Binding of Cl⁻, to give M(IV) with 5 × chloride, at a net charge of −1", "Binding of L, with a charge of −1, to give Hf(IV) with 5 × L, at a net charge of −1", "Binding of Cl⁻, to give Hf(IV) with n × chloride, at a net charge of +4 − n"], "method": {"solvent": "There are two models of the water, both inside a continuum. The fuller one gives each solute 12 explicit outer waters, beyond any that are bound to its centre. The other has no outer waters. The continuum has no hydrogen bonds, and hydrates small or highly charged ions too weakly, so without outer waters a reaction that neutralises charge is often too favourable by many powers of ten.", "structures": "The learned potential OrbMol-v2, with a cheap continuum and corrections from DFT, searched the number of bound waters, the donors, the protons' places, the shape and the conformation. The lowest forms were then relaxed in B3LYP-D4 by PySCF, in C-PCM water with SMD's radii, with def2-SVP on H to F, def2-TZVP on heavier atoms (less the main groups' f functions), and diffuse functions on N, chalcogens and halogens. They were ranked by their free energy in ωB97M-V, the main method, less 8 kJ/mol for each bound water, which is our estimate of its gain from outer waters. The lowest was given outer waters, as were any close second and any likely form with one or two more bound waters, which may last only among outer ones. The lowest of those was then taken, by that method and the potential's vibrations, or by DFT's own where those were in doubt. It's used in every method. The model with no outer waters uses the form from which that cluster was begun, which needn't be its own lowest. Except under its clusters, a species is described below as it is with no outer waters.", "outer_waters": "The learned potential searched about 250 arrangements of the outer waters on that form, and B3LYP-D4 relaxed the whole of the likeliest cluster in which the solute keeps its protons and ligands. Its vibrations are from one-sided differences of DFT's forces, less the potential's estimate of their anharmonic error. A solute X has the chemical potential of X(H₂O)₁₂, less that of (H₂O)₁₂ at a twelfth of the liquid's concentration. One minimum so stands for the liquid's many arrangements. Bound waters may come off as it relaxes, which leaves more than 12 outer ones, and those further ones are subtracted at water's own chemical potential. The solute's conformation isn't searched again among the waters, so it may keep an inner hydrogen bond that they would really open. A free ligand, or an ion with only water's ligands, usually has the mean of two or three independent searches. Any CCSD(T) value with outer waters is ωB97M-V's, plus what CCSD(T) changes in the reaction without them, in which each proton is for this counted as H₃O⁺ less H₂O. There is none if a species has another form among the waters.", "free_energies": "All methods share the terms for nuclear motion: a rigid rotor with B3LYP-D4's unscaled harmonic vibrations, from differences of its forces, with Grimme's free-rotor entropy for modes under about 100 cm⁻¹. Small imaginary wavenumbers, which waters' nearly free turns often give, count as real. The terms include the spin's multiplicity and the symmetry number, which for a complex and its clusters is that of its donors on the nearest ideal polyhedron, halved if it's chiral and its ligand isn't. A linear complex has the whole molecule's, if that is larger. Other forms, conformers and orbital degeneracy aren't counted. Solutes are at 1 mol/L, and water is the pure liquid.", "stand_ins": "So it searched again, with a closed-shell element standing in for the centre, for the outer waters of [HfCl₄(H₂O)₂], and for the forms and outer waters of [HfCl₅(H₂O)]⁻. DFT relaxed both results with the real element, and the second was taken if it was clearly lower or a new form.", "energies": "Final energies are single points by PySCF, in the def2-TZVPD basis with density fitting, in SMD's continuum of water at 25 °C, with SMD18's radii for Br and I and at least 2 Å for each metal. Elements past Kr have def2's scalar-relativistic core potentials, and there is no other relativity, no spin–orbit coupling and no counterpoise correction. The second continuum is C-PCM, with 1.2 times the van der Waals radii (1.32 Å for H, and at least 2.4 Å for metals) and no surface tensions. The values in a vacuum are on the same structures. There most ions with two or more negative charges don't bind their last electrons, which only the basis holds in. CCSD(T) is a composite estimate of its basis limit in a vacuum, with ωB97M-V's solvation energy added: Hartree–Fock in quadruple zeta, MP2's correlation extrapolated from triple and quadruple zeta (both by PySCF), and Psi4's DLPNO-CCSD(T) less its local MP2 in triple zeta, with its normal cut-offs, but for a tight one on pairs and looser ones on triples. The bases are jun-cc-pV(n+d)Z for H, B to F and Al to Cl, cc-pwCVnZ for the d block, and aug-cc-pwCVnZ less its highest diffuse shell for the heavier p block, with core potentials from Cu on. The d block's outer cores and the heavier p block's d shells are correlated, and other cores are frozen. On 14 small reactions of ours, the local approximation was 0.014 eV (0.6% of their mean size) from canonical CCSD(T) on average, and at most 0.04 eV (3%), and bound every complex a little too weakly. ωB97M-V was repeated in def2-QZVPPD, as a check of the basis. Psi4 repeated ωB97M-V as a second code, with PCMSolver's IEF-PCM on the same spheres, in the median of five tilings. It began from PySCF's orbitals in a small basis, and took from PySCF SMD's surface tensions and any core potentials' integrals.", "water": "With outer waters, a water molecule's chemical potential is the step from (H₂O)₁₂ to (H₂O)₁₃, by the means of about 16 searches of each. Without them, it's that of one molecule in the continuum, at 55.34 mol/L.", "properties": "Charges, spins and Wiberg's bond orders are of ωB97M-V's orbitals in SMD, in intrinsic atomic orbitals that are built on the free atoms' Hartree–Fock orbitals. The frontier levels are that calculation's too, where the lowest empty one is often a diffuse state, and the dipole is about the centre of mass.", "tests": "Of 464 species that were searched again with twice the starts, 13 came out over 14 kJ/mol lower with outer waters, which is 2.5 powers of ten in a constant, and 13 as much higher. The largest fall was 25 kJ/mol. Of 925 searches of outer waters on ions that had several, 1 ended over 25 kJ/mol above their middle one, or the lower of two. Such a stray is left out, but wouldn't be noticed in a complex with a ligand, which nearly always has only one. In 189 reactions with no outer waters, ωB97M-V/def2-QZVPPD was 2.9 kJ/mol from the main method on average (4.2% of their free energies' mean size). In 189 reactions with no outer waters, ωB97M-V by Psi4 was 0.9 kJ/mol from the main method on average (1.3% of their free energies' mean size).", "runs": "The runs below include those on rival forms, whose warnings needn't apply to the forms that are used."}, "results": [{"model": "with 12 outer waters", "equation": "[HfCl₄(H₂O)₂] + Cl⁻ ⇌ [HfCl₅(H₂O)]⁻ + H₂O", "known_error": "Against 553 binding constants that were measured, or follow from measured constants, ωB97M-V's values with 12 outer waters were 2.5 powers of ten off on average (50% of their mean size), with a mean error of +1.8. The other methods' average misses were: PBE0-D3(BJ) 3.3, r²SCAN-D4 2.9, CCSD(T) 2.5 (on 131). Between like-charged cases that differ only in the ion or the ligand, the 2741 changes were off by 67% of their measured mean size, and 92% of the 1754 of a power of ten or more had the right sign. Within one oxidation state, the 2708 changes were off by 67% of their measured mean size, and 92% of the 1736 of a power of ten or more had the right sign. The check of ωB97M-V, whose marks were 2 powers of ten, 50% and 85%, was missed. For the 270 with a ligand that we class, like this one, as binding by one donor, the mean error was +0.3, with a standard deviation of 1.9. For the 16 with this case's charges, the mean error was −0.1, with a standard deviation of 2.0. For the 39 with this ligand, the mean error was −1.0, with a standard deviation of 2.0. Too few have this ion to give an error for those.", "scatter": "Independent searches of one solute's outer waters scatter by about 6 kJ/mol, which here is a standard deviation of about 1.5 in the value.", "log₁₀ K of binding": {"ωB97M-V": -4.0, "PBE0-D3(BJ)": -3.7, "r²SCAN-D4": -4.7, "CCSD(T)": -3.2}, "agreement": "The 4 methods agree in sign, and span 1.5, or 38% of ωB97M-V's value. They share the structures and the model of the water, whose errors aren't in that spread."}, {"model": "with no outer waters", "equation": "[HfCl₄(H₂O)₂] + Cl⁻ ⇌ [HfCl₅(H₂O)]⁻ + H₂O", "known_error": "Against 553 binding constants that were measured, or follow from measured constants, ωB97M-V's values with no outer waters were 9.3 powers of ten off on average (185% of their mean size), with a mean error of +9.3. The other methods' average misses were: PBE0-D3(BJ) 10.0, r²SCAN-D4 10.1, LC-ωPBE-D3(BJ) 10.4, CCSD(T) 9.1 (on 188). Between like-charged cases that differ only in the ion or the ligand, the 2741 changes were off by 121% of their measured mean size, and 93% of the 1754 of a power of ten or more had the right sign. Within one oxidation state, the 2708 changes were off by 120% of their measured mean size, and 93% of the 1736 of a power of ten or more had the right sign. The check of ωB97M-V, whose marks were 2 powers of ten, 50% and 85%, was missed. For the 270 with a ligand that we class, like this one, as binding by one donor, the mean error was +6.9, with a standard deviation of 5.1. For the 16 with this case's charges, the mean error was +8.7, with a standard deviation of 4.2. For the 39 with this ligand, the mean error was +8.3, with a standard deviation of 4.2. Too few have this ion to give an error for those.", "log₁₀ K of binding": {"ωB97M-V": 7.1, "PBE0-D3(BJ)": 7.7, "r²SCAN-D4": 7.3, "LC-ωPBE-D3(BJ)": 7.7, "CCSD(T)": 7.9}, "agreement": "The 5 methods agree in sign, and span 0.8, or 11% of ωB97M-V's value. They share the structures and the model of the water, whose errors aren't in that spread.", "in_another_continuum": {"ωB97M-V in C-PCM": 5.3}, "repeats": {"ωB97M-V": 7.13, "ωB97M-V/def2-QZVPPD": 6.94, "ωB97M-V by Psi4": 7.55}}], "free_energy's_parts_kJ_per_mol": {"ωB97M-V energy in a vacuum": -167.4, "ωB97M-V SMD solvation": 125.6, "B3LYP-D4 nuclear motion, with spin and symmetry": 1.1, "total with no outer waters": -40.7, "ωB97M-V change to the model with outer waters": 63.4, "total with 12 outer waters": 22.7}, "species": [{"species": "[HfCl₄(H₂O)₂]", "spin": "singlet", "coordination_number": 6, "shape": "octahedral", "opposite_each_other": ["Cl and Cl", "Cl and H₂O", "Cl and H₂O"], "bonds_to_the_centre": [{"donor": "Cl", "B3LYP-D4_lengths_Å": [2.414, 2.415, 2.443, 2.443], "ωB97M-V_bond_orders": [0.91, 0.91, 0.81, 0.81]}, {"donor": "H₂O", "B3LYP-D4_lengths_Å": [2.25, 2.252], "ωB97M-V_bond_orders": [0.36, 0.36]}], "ωB97M-V_charges_e": {"Hf": 1.26, "Cl, on average": -0.43, "H₂O, on average": 0.23}, "most_positive_proton": {"on": "O", "ωB97M-V_charge_e": 0.453, "B3LYP-D4_bond_length_Å": 0.972}, "ωB97M-V_levels_eV": {"highest filled": -10.692, "lowest empty": 0.443}, "ωB97M-V_dipole_D": 11.68, "ωB97M-V_SMD_solvation_energy_kJ_per_mol": -115.3, "CCSD_T1_diagnostic": 0.0133, "B3LYP-D4_zero_point_energy_kJ_per_mol": 137.0, "symmetry_number": 2, "searched": {"relaxations by the learned potential": 352, "constitutions ranked by DFT": 18, "forms that DFT began to relax": 9}, "other_forms": [{"form": "[HfCl₄(H₂O)₃]", "spin": "singlet", "shape": "pentagonal bipyramidal", "donors": {"Cl": 4, "H₂O": 3}, "free_energy_above_it_with_no_outer_waters_kJ_per_mol": {"ωB97M-V": 12.7, "PBE0-D3(BJ)": 20.6, "r²SCAN-D4": 15.8, "LC-ωPBE-D3(BJ)": 18.3}}, {"form": "[HfCl₄(H₂O)₄]", "spin": "singlet", "shape": "dodecahedral", "donors": {"Cl": 4, "H₂O": 4}, "free_energy_above_it_with_no_outer_waters_kJ_per_mol": {"ωB97M-V": 29.0, "PBE0-D3(BJ)": 44.5, "r²SCAN-D4": 34.6, "LC-ωPBE-D3(BJ)": 40.8}}], "forms_compared_with_outer_waters": {"about": "Each is from its own search, and as DFT left it. Their free energies are by ωB97M-V and the learned potential's vibrations, and are unsure by about 10 kJ/mol. ", "forms": [{"form": "[HfCl₄(H₂O)₂]", "spin": "singlet", "shape": "octahedral", "donors": {"Cl": 4, "H₂O": 2}, "free_energy_kJ_per_mol": 0}, {"form": "[HfCl₄(H₂O)₃]", "spin": "singlet", "shape": "pentagonal bipyramidal", "donors": {"Cl": 4, "H₂O": 3}, "free_energy_kJ_per_mol": 13}, {"form": "[HfCl₄(H₂O)₄]", "spin": "singlet", "shape": "dodecahedral", "donors": {"Cl": 4, "H₂O": 4}, "free_energy_kJ_per_mol": 36}]}, "its_clusters_with_outer_waters": [{"hydrogen_bonds_given_to_the_outer_waters": 4, "hydrogen_bonds_taken_from_them": 3, "ωB97M-V_charge_on_them_e": 0.38, "B3LYP-D4_bonds_to_the_centre_Å": {"Cl": [2.447, 2.451, 2.496, 2.507], "H₂O": [2.136, 2.144]}, "ωB97M-V_chemical_potential_less_that_with_no_outer_waters_kJ_per_mol": -32.2}]}, {"species": "Cl⁻", "spin": "singlet", "ωB97M-V_most_negative_donor's_charge_e": -1.0, "ωB97M-V_levels_eV": {"highest filled": -8.9, "lowest empty": 2.17}, "ωB97M-V_dipole_D": 0.0, "ωB97M-V_SMD_solvation_energy_kJ_per_mol": -269.7, "CCSD_T1_diagnostic": 0.0066, "B3LYP-D4_zero_point_energy_kJ_per_mol": 0.0, "symmetry_number": 1, "its_clusters_with_outer_waters": [{"hydrogen_bonds_given_to_the_outer_waters": 0, "hydrogen_bonds_taken_from_them": 4, "ωB97M-V_charge_on_them_e": -0.25, "ωB97M-V_chemical_potential_less_that_with_no_outer_waters_kJ_per_mol": -32.2}, {"hydrogen_bonds_given_to_the_outer_waters": 0, "hydrogen_bonds_taken_from_them": 4, "ωB97M-V_charge_on_them_e": -0.27, "ωB97M-V_chemical_potential_less_that_with_no_outer_waters_kJ_per_mol": -30.5}, {"hydrogen_bonds_given_to_the_outer_waters": 0, "hydrogen_bonds_taken_from_them": 4, "ωB97M-V_charge_on_them_e": -0.26, "ωB97M-V_chemical_potential_less_that_with_no_outer_waters_kJ_per_mol": -31.9}]}, {"species": "[HfCl₅(H₂O)]⁻", "spin": "singlet", "coordination_number": 6, "shape": "octahedral", "opposite_each_other": ["Cl and Cl", "Cl and Cl", "Cl and H₂O"], "bonds_to_the_centre": [{"donor": "Cl", "B3LYP-D4_lengths_Å": [2.427, 2.469, 2.47, 2.48, 2.482], "ωB97M-V_bond_orders": [0.88, 0.77, 0.77, 0.75, 0.74]}, {"donor": "H₂O", "B3LYP-D4_lengths_Å": [2.265], "ωB97M-V_bond_orders": [0.35]}], "ωB97M-V_charges_e": {"Hf": 1.17, "Cl, on average": -0.48, "H₂O": 0.21}, "most_positive_proton": {"on": "O", "ωB97M-V_charge_e": 0.448, "B3LYP-D4_bond_length_Å": 0.972}, "ωB97M-V_levels_eV": {"highest filled": -9.93, "lowest empty": 0.548}, "ωB97M-V_dipole_D": 8.24, "ωB97M-V_SMD_solvation_energy_kJ_per_mol": -228.6, "CCSD_T1_diagnostic": 0.0129, "B3LYP-D4_zero_point_energy_kJ_per_mol": 76.5, "symmetry_number": 4, "searched": {"relaxations by the learned potential": 704, "constitutions ranked by DFT": 25, "forms that DFT began to relax": 11}, "other_forms": [{"form": "[HfCl₅(H₂O)₂]⁻", "spin": "singlet", "shape": "pentagonal bipyramidal", "donors": {"Cl": 5, "H₂O": 2}, "free_energy_above_it_with_no_outer_waters_kJ_per_mol": {"ωB97M-V": 20.8, "PBE0-D3(BJ)": 28.8, "r²SCAN-D4": 24.3, "LC-ωPBE-D3(BJ)": 26.9}}], "B3LYP-D4_harmonic_wavenumbers_cm⁻¹": "61 80 98 111 122 128 131 139 149 170 193 252 262 273 282 306 350 564 1567 3734 3811", "B3LYP-D4_atoms_Å": "Hf 0.000 0.000 0.000; Cl -1.397 1.970 -0.514; Cl 1.866 -1.607 0.192; Cl 0.772 1.111 2.079; Cl -1.678 -1.291 1.186; Cl -0.627 -1.009 -2.179; O 1.557 1.198 -1.127; H 2.398 0.827 -1.442; H 1.352 1.965 -1.688", "forms_compared_with_outer_waters": {"about": "Each is from its own search, and as DFT left it. Their free energies are by ωB97M-V and the learned potential's vibrations, and are unsure by about 10 kJ/mol. ", "forms": [{"form": "[HfCl₅(H₂O)]⁻", "spin": "singlet", "shape": "octahedral", "donors": {"Cl": 5, "H₂O": 1}, "free_energy_kJ_per_mol": 0}, {"form": "[HfCl₅(H₂O)₂]⁻", "spin": "singlet", "shape": "pentagonal bipyramidal", "donors": {"Cl": 5, "H₂O": 2}, "free_energy_kJ_per_mol": 9}]}, "its_clusters_with_outer_waters": [{"hydrogen_bonds_given_to_the_outer_waters": 2, "hydrogen_bonds_taken_from_them": 6, "ωB97M-V_charge_on_them_e": 0.06, "B3LYP-D4_bonds_to_the_centre_Å": {"Cl": [2.452, 2.47, 2.474, 2.516, 2.526], "H₂O": [2.139]}, "ωB97M-V_chemical_potential_less_that_with_no_outer_waters_kJ_per_mol": -9.4}], "the_first_cluster's_B3LYP-D4_atoms_Å": "Hf 0.000 0.000 0.000; Cl -1.153 2.164 -0.326; Cl 1.204 -2.202 0.173; Cl 2.021 1.116 0.877; Cl -1.002 -0.315 2.216; Cl -1.925 -1.187 -1.127; O 0.784 0.204 -1.979; H 1.765 0.146 -2.240; H 0.332 0.683 -2.752; O 2.120 -1.317 -4.842; H 1.263 -1.600 -4.449; H 2.516 -0.713 -4.177; O 0.924 3.623 -2.611; H 0.430 3.536 -1.778; H 0.508 2.939 -3.186; O -0.344 -2.234 -3.865; H -0.809 -1.770 -3.144; H -1.023 -2.415 -4.533; O -2.895 0.867 -3.537; H -3.441 1.612 -3.241; H -2.746 0.335 -2.733; O 3.391 -3.505 -3.464; H 3.070 -2.802 -4.068; H 2.555 -3.879 -3.095; O 3.238 0.189 -2.771; H 3.467 1.105 -2.471; H 3.720 -0.458 -2.201; O 4.154 -1.960 -1.347; H 3.380 -2.027 -0.757; H 3.936 -2.568 -2.103; O 0.913 -4.269 -2.439; H 0.935 -3.831 -1.569; H 0.405 -3.637 -2.996; O 0.858 0.667 -6.288; H 1.358 -0.088 -5.893; H 0.250 0.262 -6.925; O 3.423 2.740 -1.822; H 2.549 3.078 -2.142; H 3.251 2.509 -0.894; O -0.266 1.515 -3.950; H 0.058 1.210 -4.836; H -1.239 1.350 -3.912; O 6.440 -2.654 0.058; H 7.060 -3.024 -0.588; H 5.638 -2.426 -0.469"}], "run_times": ["a search by a learned potential (OrbMol-v2, with a cheap continuum), with single points by B3LYP-D4 in C-PCM water in PySCF, 3 runs (3 to 20 atoms): 18 to 202 s each on 8 vCPUs (AMD EPYC).", "relaxation of the likeliest forms by B3LYP-D4 in C-PCM water, in PySCF, 3 runs (12 to 17 atoms): 176 to 531 s each on 8 vCPUs (AMD EPYC).", "a search by a learned potential (OrbMol-v2, with a cheap continuum), with single points and forces by B3LYP-D4 in C-PCM water in PySCF, 2 runs (18 to 20 atoms): 200 to 278 s each on 8 vCPUs (AMD EPYC).", "relaxation of the likeliest forms by B3LYP-D4 in C-PCM water, in PySCF (3 atoms): 17 s on 4 vCPUs (AMD EPYC).", "vibrations by B3LYP-D4 in C-PCM water, in PySCF (3 atoms): 5 s on 4 vCPUs (AMD EPYC).", "def2-TZVPD single points in PySCF, in four functionals in SMD water, and in ωB97M-V also in C-PCM and a vacuum, 9 runs (1 to 17 atoms): 9 to 425 s each on 4 vCPUs (AMD EPYC, Intel Xeon).", "vibrations by B3LYP-D4 in C-PCM water, in PySCF, 5 runs (9 to 17 atoms): 132 to 382 s each on 16 vCPUs (AMD EPYC, Intel Xeon).", "a search for forms with more bound waters by a learned potential (OrbMol-v2, with a cheap continuum), with single points by B3LYP-D4 in C-PCM water in PySCF, 2 runs (15 to 17 atoms): 47 s each on 8 vCPUs (AMD EPYC).", "a search of outer waters by a learned potential (OrbMol-v2, with a cheap continuum), 8 runs (37 to 53 atoms): 419 to 1,037 s each on 32 vCPUs (AMD EPYC, Intel Xeon).", "relaxation with outer waters by B3LYP-D4 in C-PCM water, in PySCF, 13 runs (37 to 53 atoms): 310 to 1,430 s each on 16 vCPUs (AMD EPYC, Intel Xeon).", "a search of outer waters by a learned potential (OrbMol-v2, with a cheap continuum), with a closed-shell stand-in for the centre, 5 runs (45 to 53 atoms): 690 to 1,667 s each on 32 vCPUs (AMD EPYC, Intel Xeon).", "def2-TZVPD single points in PySCF, in three functionals in SMD water, 4 runs (45 to 50 atoms): 1,005 to 1,081 s each on 16 vCPUs (AMD EPYC, Intel Xeon).", "def2-TZVPD single points in PySCF, in three functionals in SMD water (53 atoms): 694 s on 32 vCPUs (Intel Xeon).", "vibrations with outer waters by B3LYP-D4 in C-PCM water, in PySCF, 7 runs (37 to 47 atoms): 642 to 2,081 s each on 32 vCPUs (AMD EPYC, Intel Xeon).", "single point by B3LYP-D4 in C-PCM water, in PySCF (1 atoms): 11 s on 4 vCPUs (AMD EPYC).", "def2-TZVPD single points in PySCF, in three functionals in SMD water, 3 runs (37 atoms): 535 to 639 s each on 8 vCPUs (AMD EPYC, Intel Xeon).", "a search by a learned potential (OrbMol-v2, with a cheap continuum and a closed-shell stand-in for the centre), with single points and forces by B3LYP-D4 in C-PCM water in PySCF, 2 runs (12 to 15 atoms): 160 to 181 s each on 8 vCPUs (AMD EPYC).", "ωB97M-V/def2-QZVPPD single point in SMD water, in PySCF, 4 runs (1 to 11 atoms): 5 to 173 s each on 4 vCPUs (AMD EPYC, Intel Xeon)."]}